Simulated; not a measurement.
{"material": "amorphous SiO₂/largely crystalline HfO₂ with an oxide layer of 50% Po and 50% Ti", "family": "dipole layers between amorphous silica and largely crystalline hafnia", "design": {"dopant": "Po", "codopant": "Ti", "share": 50}, "added_cations_1e14_per_cm2": {"Po": 3.63, "Ti": 3.63}, "method": "Learned potentials made this structure. NEP89 quenched the two films, and PET-MAD relaxed them, and then, with every mass set to 25 u, melted the middle of the stack at 5000 K, held it at 3200 K for 4.5 ps, cooled it to 1400 K in 9 ps and then to 100 K, and relaxed it. r²SCAN at 500 eV (PAW, Γ point, dipole correction) then relaxed it for up to 12 steps, towards 0.12 eV/Å. Atoms tagged 0 stayed where the potentials put them, and those tagged 2 moved as one body. The undoped stacks' and crystalline oxides' values were calculated beforehand in the DFT code, with the same PAW files. A threshold shift is the vacuum step of a blank, which is the same stack with a layer of HfO₂, less this stack's.", "check_against_measurements": "This method missed its check: for six elements, differences between mean shifts were 0.32 V off, where 0.25 was allowed and predicting no change gives 0.44. That supports a large change's direction, and not its size. The other quantities are unchecked. No measured shift was compared for Po. Measured with Ti alone, in other stacks: about +0.25 V for 1 nm of its oxide (Maeng et al., Applied Physics Letters 96, 082905, 2010).", "limits": "There is no silicon channel, gate metal or fixed charge, and the layer was put at the interface by hand. The potentials have no explicit long-range electrostatics. PET-MAD's energies favour large dipoles more than r²SCAN's do, so it probably exaggerates differences between layers. The slab's free faces can set its gap. The melt's height is fixed by an assumed volume for each oxide, which the added thickness mostly repeats.", "note": "This is one small glass. Its step scatters from glass to glass by 0.6 to 1.2 V, depending on the layer, so only the mean of many is a prediction. A state's shares are as the DFT code divides it among the atoms, and another division would give other shares.", "zero_of_the_shifts": "The blank only adds HfO₂ to HfO₂, which should shift nothing, yet its vacuum step lies 0.26 ± 0.05 V from that of the stack with no layer, for an unknown cause. So the zero of these shifts is unsure by about that much, and those from the blank were mostly more negative than the measured ones.", "threshold_shift_of_all_cells_V": {"mean": -0.823, "standard_error": 0.069, "cells": 125, "mean_from_the_stack_with_no_layer": -0.55}, "r2SCAN": {"vacuum_step_hafnia_less_silica_eV": -0.391, "slab_gap_eV": 3.067, "highest_filled_state_shares": {"O": 0.95, "Si": 0.0, "Hf": 0.04, "Po": 0.0, "Ti": 0.0}, "lowest_empty_state_shares": {"O": 0.37, "Si": 0.01, "Hf": 0.03, "Po": 0.28, "Ti": 0.3}, "threshold_shift_V": -0.904, "largest_force_left_eV_per_angstrom": 0.302, "dopants": {"Po": {"effective_coordination_number": 4.17, "oxygen_bond_angstrom": 2.109, "share_of_its_oxygens_on_Si": 0.28, "share_of_its_oxygens_on_Hf": 0.72}, "Ti": {"effective_coordination_number": 4.4, "oxygen_bond_angstrom": 1.86, "share_of_its_oxygens_on_Si": 0.44, "share_of_its_oxygens_on_Hf": 0.5}}, "Si_O_Si_bridges": 40, "oxygens_on_one_Si": 17, "O_O_bonds": 0}, "structure_from_the_learned_potentials": {"cell_angstrom": [10.5, 10.5, 29.0], "elements": "O O Si O O O O Si O O O Si O O O Si O Si Si O O O O O O O Si O Si Si O O O Si O O Si O Si O Si O O O O Si O O Si O Si O O O O Si O O Si O O Si Si O O Si Si O Si Si O O O O Hf O O O O O O O O O Hf Hf O Hf Hf O O Hf O Hf O O O Hf O Hf Hf O O O O O O Hf Hf O O O Hf Hf O O Hf O Hf O O Hf O O O Hf O O O O Hf Hf O Hf O O O Hf O O O O Hf Hf Po O O O O O Ti Po O O O O O Ti O Po Po O O O Ti O Ti O", "tags": "100010011000011001001011001001101010111110011001111100111000010011110011221211122212221211122112112121212221221112121211222212211112221121112121111111111111111111111111", "positions_angstrom": [[6.448, 9.266, 9.818], [10.329, 9.98, 5.398], [3.38, 1.358, 6.101], [6.757, 5.049, 8.295], [0.795, 9.365, 9.864], [6.169, 8.656, 5.598], [4.841, 9.188, 7.78], [2.635, 2.213, 12.104], [4.78, 6.952, 12.012], [3.032, 5.545, 5.173], [8.821, 7.913, 5.474], [7.364, 7.682, 6.141], [7.902, 3.769, 6.326], [8.041, 7.318, 10.28], [3.452, 5.936, 14.072], [0.332, 0.782, 6.216], [10.494, 8.426, 7.506], [3.991, 2.122, 9.196], [10.331, 9.633, 8.596], [9.469, 2.91, 8.322], [9.047, 4.819, 10.266], [4.723, 3.605, 8.922], [4.54, 6.166, 9.525], [4.87, 0.781, 9.636], [10.488, 4.592, 6.618], [1.016, 7.548, 5.207], [10.049, 3.744, 9.595], [3.54, 8.05, 5.835], [9.413, 3.357, 6.762], [3.903, 7.164, 10.664], [1.451, 7.579, 18.941], [0.295, 0.471, 7.82], [10.396, 2.569, 10.605], [10.304, 8.426, 5.876], [3.973, 8.728, 10.157], [1.853, 0.997, 5.781], [10.159, 1.666, 11.929], [7.334, 0.617, 15.805], [2.889, 4.412, 14.288], [8.379, 9.968, 18.012], [0.403, 5.604, 15.98], [9.912, 2.078, 5.894], [6.963, 6.157, 5.838], [6.497, 4.964, 10.755], [0.846, 4.593, 9.091], [3.625, 4.202, 5.939], [1.872, 6.428, 7.338], [9.334, 0.259, 11.746], [7.693, 8.478, 9.179], [2.978, 2.347, 10.474], [5.571, 4.915, 9.405], [8.991, 2.442, 12.813], [3.558, 1.579, 7.708], [3.666, 2.724, 5.25], [6.631, 3.518, 16.126], [4.966, 9.679, 9.317], [2.659, 3.688, 12.826], [4.324, 0.111, 5.634], [2.386, 6.914, 5.855], [5.187, 4.408, 6.307], [7.48, 7.823, 7.741], [8.679, 0.648, 16.746], [4.714, 9.126, 6.179], [2.556, 3.998, 7.163], [10.049, 1.779, 16.665], [7.925, 5.753, 10.934], [4.71, 6.88, 13.645], [0.893, 7.141, 16.222], [6.7, 4.818, 6.684], [1.29, 4.928, 7.574], [8.163, 6.232, 12.44], [8.8, 9.636, 9.091], [6.44, 5.689, 23.763], [1.19, 8.443, 22.002], [4.769, 5.726, 19.718], [1.182, 5.715, 21.811], [2.927, 10.096, 20.125], [9.846, 4.39, 20.109], [8.12, 4.468, 18.161], [4.694, 8.445, 21.99], [4.692, 0.47, 21.805], [6.44, 0.439, 23.758], [1.284, 3.286, 18.914], [2.937, 5.69, 23.756], [9.942, 9.563, 22.3], [8.188, 1.726, 23.395], [2.948, 4.922, 20.252], [8.189, 6.974, 23.392], [1.516, 0.939, 19.482], [1.508, 4.646, 15.165], [4.601, 8.452, 14.151], [4.69, 1.727, 23.389], [4.688, 3.193, 22.0], [4.759, 0.528, 19.608], [8.094, 1.867, 17.926], [9.94, 8.127, 23.827], [6.494, 6.961, 19.906], [8.188, 0.633, 19.724], [6.438, 8.13, 23.814], [6.319, 8.426, 18.483], [4.69, 6.98, 23.384], [6.346, 2.178, 13.704], [6.438, 2.88, 23.824], [2.623, 5.67, 17.831], [1.186, 3.19, 21.999], [9.937, 5.686, 23.763], [8.196, 8.44, 22.002], [9.97, 8.44, 18.644], [9.935, 4.309, 22.292], [9.936, 2.878, 23.82], [6.554, 9.726, 20.148], [9.955, 6.845, 19.891], [8.197, 5.85, 19.674], [2.936, 4.311, 22.292], [9.693, 9.596, 20.196], [2.943, 8.129, 23.813], [8.546, 8.156, 12.704], [9.943, 0.437, 23.771], [9.798, 3.207, 18.27], [6.273, 8.092, 16.436], [2.937, 2.879, 23.819], [2.943, 9.562, 22.288], [8.195, 0.464, 21.814], [4.691, 5.714, 21.807], [0.842, 9.917, 18.044], [1.188, 1.726, 23.391], [2.944, 0.438, 23.756], [3.937, 3.437, 15.099], [5.071, 9.92, 18.05], [4.469, 7.426, 18.663], [6.476, 3.228, 18.283], [6.44, 4.311, 22.294], [8.186, 3.186, 22.0], [1.187, 6.976, 23.391], [10.008, 1.611, 19.624], [8.07, 7.998, 14.619], [8.187, 5.714, 21.81], [1.124, 5.489, 19.511], [2.072, 1.316, 17.435], [3.381, 2.063, 19.457], [1.185, 0.468, 21.81], [4.898, 4.475, 18.175], [6.446, 9.562, 22.289], [6.336, 9.538, 15.032], [7.355, 1.264, 12.238], [4.842, 0.342, 14.979], [4.972, 2.017, 17.307], [1.167, 1.554, 12.468], [9.49, 5.611, 15.167], [2.324, 6.949, 10.902], [3.397, 10.175, 13.877], [2.712, 7.602, 17.36], [9.721, 10.079, 15.921], [2.492, 9.258, 12.506], [6.468, 4.461, 20.148], [6.036, 6.185, 14.257], [7.168, 9.803, 13.076], [1.387, 8.474, 11.381], [3.654, 1.178, 12.795], [3.13, 3.164, 17.647], [7.543, 6.311, 15.744], [10.423, 8.087, 12.38], [8.249, 7.331, 18.067], [0.121, 4.986, 17.482], [5.541, 2.361, 15.392], [6.412, 1.775, 19.762], [0.852, 0.297, 16.361], [2.043, 10.324, 15.041]]}, "structure_after_r2SCAN": {"cell_angstrom": [10.5, 10.5, 29.0], "elements": "O O Si O O O O Si O O O Si O O O Si O Si Si O O O O O O O Si O Si Si O O O Si O O Si O Si O Si O O O O Si O O Si O Si O O O O Si O O Si O O Si Si O O Si Si O Si Si O O O O Hf O O O O O O O O O Hf Hf O Hf Hf O O Hf O Hf O O O Hf O Hf Hf O O O O O O Hf Hf O O O Hf Hf O O Hf O Hf O O Hf O O O Hf O O O O Hf Hf O Hf O O O Hf O O O O Hf Hf Po O O O O O Ti Po O O O O O Ti O Po Po O O O Ti O Ti O", "tags": "100010011000011001001011001001101010111110011001111100111000010011110011221211122212221211122112112121212221221112121211222212211112221121112121111111111111111111111111", "positions_angstrom": [[6.45, 9.24, 9.824], [10.329, 9.98, 5.398], [3.38, 1.358, 6.101], [6.757, 5.049, 8.295], [0.794, 9.327, 9.841], [6.169, 8.656, 5.598], [4.841, 9.188, 7.78], [2.638, 2.114, 12.016], [4.849, 6.978, 11.829], [3.032, 5.545, 5.173], [8.821, 7.913, 5.474], [7.364, 7.682, 6.141], [7.902, 3.769, 6.326], [8.152, 7.329, 10.204], [3.581, 5.87, 13.849], [0.332, 0.782, 6.216], [10.494, 8.426, 7.506], [4.004, 2.118, 9.176], [10.331, 9.633, 8.596], [9.469, 2.91, 8.322], [9.076, 4.773, 10.314], [4.723, 3.605, 8.922], [4.567, 6.184, 9.391], [4.924, 0.797, 9.612], [10.488, 4.592, 6.618], [1.016, 7.548, 5.207], [10.051, 3.672, 9.633], [3.54, 8.05, 5.835], [9.413, 3.357, 6.762], [3.915, 7.163, 10.53], [1.815, 7.424, 18.828], [0.295, 0.471, 7.82], [10.262, 2.418, 10.61], [10.304, 8.426, 5.876], [3.942, 8.74, 10.075], [1.853, 0.997, 5.781], [10.152, 1.396, 11.892], [7.627, 0.441, 15.452], [2.971, 4.388, 14.137], [8.646, 9.712, 17.633], [0.522, 5.642, 15.816], [9.912, 2.078, 5.894], [6.963, 6.157, 5.838], [6.528, 5.031, 10.736], [0.849, 4.521, 9.089], [3.625, 4.202, 5.939], [1.872, 6.428, 7.338], [9.429, -0.068, 11.726], [7.712, 8.496, 9.162], [2.926, 2.292, 10.387], [5.585, 4.923, 9.4], [8.988, 2.092, 12.851], [3.558, 1.579, 7.708], [3.666, 2.724, 5.25], [6.803, 3.283, 15.811], [4.984, 9.689, 9.303], [2.683, 3.581, 12.733], [4.324, 0.111, 5.634], [2.386, 6.914, 5.855], [5.187, 4.408, 6.307], [7.48, 7.823, 7.741], [8.949, 0.457, 16.398], [4.714, 9.126, 6.179], [2.556, 3.998, 7.163], [10.282, 1.614, 16.304], [7.981, 5.793, 10.921], [4.847, 6.801, 13.444], [0.872, 7.173, 16.34], [6.7, 4.818, 6.684], [1.29, 4.928, 7.574], [8.255, 6.355, 12.387], [8.783, 9.688, 9.037], [6.737, 5.412, 23.378], [1.487, 8.166, 21.617], [5.085, 5.527, 19.374], [1.479, 5.438, 21.426], [3.263, 9.8, 19.689], [10.084, 4.17, 19.761], [8.377, 4.215, 17.787], [4.991, 8.168, 21.605], [4.99, 0.193, 21.42], [6.738, 0.162, 23.373], [1.513, 3.186, 18.621], [3.235, 5.413, 23.372], [10.24, 9.286, 21.915], [8.486, 1.449, 23.01], [3.279, 4.622, 19.812], [8.486, 6.698, 23.007], [1.8, 0.635, 19.209], [1.621, 4.749, 14.963], [4.743, 8.353, 14.022], [4.987, 1.45, 23.004], [4.986, 2.916, 21.615], [5.068, 0.305, 19.155], [8.357, 1.624, 17.606], [10.237, 7.85, 23.442], [6.807, 6.722, 19.573], [8.507, 0.371, 19.368], [6.735, 7.853, 23.429], [6.67, 8.18, 18.175], [4.987, 6.703, 22.999], [6.223, 2.24, 13.384], [6.735, 2.603, 23.439], [2.826, 5.538, 17.461], [1.483, 2.914, 21.614], [10.234, 5.409, 23.378], [8.493, 8.163, 21.617], [10.289, 8.16, 18.161], [10.232, 4.032, 21.907], [10.234, 2.601, 23.435], [6.81, 9.493, 19.766], [10.214, 6.621, 19.46], [8.486, 5.589, 19.302], [3.234, 4.034, 21.907], [9.999, 9.338, 19.78], [3.24, 7.852, 23.428], [8.726, 8.311, 12.605], [10.24, 0.16, 23.386], [10.06, 2.994, 17.932], [6.36, 7.714, 16.195], [3.234, 2.602, 23.434], [3.24, 9.285, 21.904], [8.493, 0.187, 21.429], [4.988, 5.438, 21.422], [1.194, 9.693, 17.717], [1.485, 1.449, 23.006], [3.242, 0.161, 23.371], [3.963, 3.398, 15.006], [5.526, 9.742, 17.523], [4.716, 7.314, 18.45], [6.724, 3.004, 17.952], [6.737, 4.034, 21.909], [8.484, 2.909, 21.615], [1.484, 6.7, 23.006], [10.308, 1.374, 19.258], [8.148, 8.012, 14.482], [8.484, 5.437, 21.426], [1.387, 5.29, 19.203], [2.277, 1.261, 17.129], [3.594, 1.798, 19.241], [1.482, 0.191, 21.426], [5.25, 4.401, 17.758], [6.744, 9.285, 21.904], [6.413, 9.409, 15.044], [7.291, 1.159, 12.154], [4.999, 0.292, 14.778], [5.15, 1.829, 17.102], [1.192, 1.42, 12.382], [9.686, 5.686, 14.91], [2.353, 6.861, 10.771], [3.605, 10.043, 13.658], [2.998, 7.506, 17.236], [10.02, 9.898, 15.605], [2.642, 9.131, 12.35], [6.746, 4.211, 19.78], [6.153, 6.045, 13.972], [7.107, 9.78, 12.987], [1.443, 8.379, 11.306], [3.724, 1.087, 12.607], [3.335, 3.065, 17.547], [7.696, 6.156, 15.404], [10.594, 7.942, 12.404], [8.488, 7.076, 17.646], [0.304, 4.816, 17.21], [5.546, 2.275, 15.164], [6.684, 1.529, 19.422], [1.121, 0.154, 16.098], [2.304, 10.083, 14.844]]}, "run_times": ["melt and quench of 2 cells with the learned potential PET-MAD, 64 runs (168 atoms): 2,137 to 4,847 s each on 4 vCPUs (AMD EPYC, Intel Xeon).", "r²SCAN relaxation, 127 runs (168 atoms): 443 to 2,405 s each on 16 vCPUs (AMD EPYC, Intel Xeon).", "HSE06 single point, 4 runs (168 atoms): 873 to 1,854 s each on 16 vCPUs (AMD EPYC, Intel Xeon)."]}